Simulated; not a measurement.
{"formula": "Zr2ON2", "space_group": "P1", "property": "Seebeck coefficient against doping and temperature", "of": {"carriers": "electrons"}, "method": {"name": "Boltzmann equation at a constant relaxation time, on r²SCAN's bands with spin–orbit coupling", "program": "The DFT code and BoltzTraP2 26.3.1", "known_error": "In our only tests with gaps over 1 eV in r²SCAN, on three oxides and TiCoSb, whose gaps reach 2.2 eV, it fell short of all 14 measured coefficients, typically by a third."}, "notes": ["BoltzTraP2 interpolated the bands from 180 k-points that symmetry leaves distinct, and misses further points near the edges by about 1 meV.", "Each mass is that of one parabolic band with as many electrons and the same conductivity or Seebeck coefficient.", "The values without an axis are for grains of all orientations side by side. In so low a symmetry the axes are the conductivity's principal ones, which are found anew at each doping and temperature.", "While one sign of carrier conducts, the coefficient depends on how the relaxation time changes with energy, and not on its length. The second set of values has scattering in proportion to the density of states, which in doped crystals missed measurements by more, nearly always falling short, and sometimes had the wrong sign.", "The highest power factor is sought among the dopings of 10¹⁷ to 10²¹ per cm³ that give the coefficient the carriers' own sign, and leave the Fermi level within 0.5 eV of the gap.", "Doping only moves the Fermi level in the static crystal's bands, which is crude at 10²¹ per cm³. Phonon drag and polarons are left out, and whether the crystal can be so doped or so heated isn't calculated.", "The remaining notes are on the crystal's structure and ground state.", "The gap in r²SCAN is typically 20 to 30% too narrow, by our tests."], "structure": {"cell": {"a": 8.772, "b": 8.777, "c": 8.796, "alpha": 109.43, "beta": 109.42, "gamma": 109.43}, "sites": [["Zr", "1a", 0, 0, 0], ["Zr", "1a", 0.0034, 0.5009, 0.4927], ["Zr", "1a", 0.0417, 0.7843, 0.3204], ["Zr", "1a", 0.2204, 0.7494, 0.0427], ["Zr", "1a", 0.2468, 0.0384, 0.7793], ["Zr", "1a", 0.255, 0.5306, 0.274], ["Zr", "1a", 0.2833, 0.3145, 0.5337], ["Zr", "1a", 0.4686, 0.2919, 0.2493], ["Zr", "1a", 0.5011, 0.0689, 0.5691], ["Zr", "1a", 0.5083, 0.5642, 0.0707], ["Zr", "1a", 0.5472, 0.7828, 0.8189], ["Zr", "1a", 0.7258, 0.2554, 0.0321], ["Zr", "1a", 0.7561, 0.5425, 0.7958], ["Zr", "1a", 0.7682, 0.0334, 0.2855], ["Zr", "1a", 0.7939, 0.8163, 0.5347], ["Zr", "1a", 0.9738, 0.2852, 0.7532], ["O", "1a", 0.2691, 0.9977, 0.0209], ["O", "1a", 0.2881, 0.5862, 0.5601], ["O", "1a", 0.4779, 0.9811, 0.7651], ["O", "1a", 0.4828, 0.814, 0.0487], ["O", "1a", 0.5336, 0.2929, 0.51], ["O", "1a", 0.7093, 0.0237, 0.5082], ["O", "1a", 0.7205, 0.2746, 0.3046], ["O", "1a", 0.9924, 0.5461, 0.7497], ["N", "1a", 0.0186, 0.7618, 0.5628], ["N", "1a", 0.0258, 0.2645, 0.5219], ["N", "1a", 0.0286, 0.0806, 0.7959], ["N", "1a", 0.2144, 0.2612, 0.255], ["N", "1a", 0.222, 0.4937, 0.0114], ["N", "1a", 0.2513, 0.0718, 0.5507], ["N", "1a", 0.3071, 0.8094, 0.3191], ["N", "1a", 0.4964, 0.303, 0.0142], ["N", "1a", 0.5145, 0.5245, 0.8152], ["N", "1a", 0.528, 0.5654, 0.3303], ["N", "1a", 0.7394, 0.7598, 0.7379], ["N", "1a", 0.7636, 0.3014, 0.8239], ["N", "1a", 0.7889, 0.7995, 0.2727], ["N", "1a", 0.7944, 0.0447, 0.0563], ["N", "1a", 0.9824, 0.4986, 0.2432], ["N", "1a", 0.984, 0.7709, 0.0531]], "relaxed_in": "r²SCAN", "starting_structure": "a calculated one from the Materials Project"}, "values": {"net_doping_per_cm3": [1e+18, 1e+19, 1e+20, 1e+21], "seebeck_coefficient_microvolt_per_K": {"300 K": [-448, -254, -92, -20], "600 K": [-539, -342, -160, -35], "900 K": [-592, -394, -205, -50]}, "seebeck_coefficient_with_scattering_by_density_of_states_microvolt_per_K": {"300 K": [-400, -210, -61, 21], "600 K": [-489, -293, -117, 18], "900 K": [-540, -342, -156, 8]}, "seebeck_coefficient_by_axis_microvolt_per_K": {"best conducting": {"300 K": [-449, -254, -92, -21], "600 K": [-538, -342, -159, -36], "900 K": [-592, -394, -204, -51]}, "second": {"300 K": [-449, -255, -93, -19], "600 K": [-540, -344, -161, -34], "900 K": [-593, -396, -206, -49]}, "third": {"300 K": [-448, -254, -92, -19], "600 K": [-538, -341, -158, -34], "900 K": [-591, -393, -204, -49]}}, "conductivity_over_relaxation_time_1e18_per_ohm_m_s": {"300 K": [0.039, 0.39, 3.8, 31], "600 K": [0.038, 0.38, 3.7, 29], "900 K": [0.036, 0.36, 3.5, 26]}, "conductivity_over_relaxation_time_by_axis_1e18_per_ohm_m_s": {"best conducting": {"300 K": [0.043, 0.43, 4.1, 34], "600 K": [0.041, 0.41, 4.0, 32], "900 K": [0.039, 0.39, 3.8, 28]}, "second": {"300 K": [0.038, 0.38, 3.7, 31], "600 K": [0.037, 0.37, 3.7, 29], "900 K": [0.036, 0.36, 3.5, 25]}, "third": {"300 K": [0.037, 0.37, 3.5, 29], "600 K": [0.036, 0.35, 3.4, 26], "900 K": [0.034, 0.34, 3.3, 23]}}, "fermi_level_above_the_conduction_band_bottom_eV": {"300 K": [-0.07, 0.0, 0.1, 0.46], "600 K": [-0.2, -0.07, 0.08, 0.44], "900 K": [-0.34, -0.16, 0.04, 0.41]}, "conductivity_mass_in_electron_masses": {"300 K": [0.72, 0.72, 0.74, 0.9], "600 K": [0.74, 0.74, 0.76, 0.97], "900 K": [0.78, 0.78, 0.8, 1.1]}, "seebeck_mass_in_electron_masses": {"300 K": [0.71, 0.7, 0.71, 0.66], "600 K": [0.71, 0.71, 0.72, 0.58], "900 K": [0.71, 0.72, 0.72, 0.56]}, "highest_power_factor_over_relaxation_time_1e10_W_per_m_K2_s": {"300 K": 3.4, "600 K": 9.7, "900 K": 16}, "doping_at_that_power_factor_per_cm3": {"300 K": 5e+19, "600 K": 2e+20, "900 K": 2e+20}, "seebeck_coefficient_at_that_power_factor_microvolt_per_K": {"300 K": -136, "600 K": -129, "900 K": -148}, "gap_of_these_bands_eV": 2.08}, "ground_state": {"method": "r²SCAN", "program": "dft", "energy_above_hull_meV_per_atom": 0, "magnetic_order": "none"}, "notes_on_the_results": {"notes": ["The bands have a gap of 2.08 eV, against a gap of 2.09 eV without spin–orbit coupling.", "Within 0.3 eV of their bottom, the conduction bands have minima at Γ (one valley)."]}, "run_times": {"this_property": ["r²SCAN+SOC single point with band energies, 3 runs (40 atoms, 3×3×3 k-mesh): from 2.1 min (bands at 50 k-points) to 8.7 min (bands at 85 k-points) on 16 vCPUs, summing to 15 min.", "BoltzTraP2, band interpolation and Boltzmann transport (40 atoms, 42 bands, 180 irreducible k-points): 7 s on 4 vCPUs (AMD EPYC).", "BoltzTraP2, band interpolation and search for valleys (40 atoms, 42 bands, 180 irreducible k-points): 2 s on 4 vCPUs (AMD EPYC).", "Together these used 4.1 vCPU-hours."]}}